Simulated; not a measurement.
{"formula": "NaPuSn2Cl8", "space_group": "P-1", "property": "relaxed structure and formation energy", "method": {"name": "r²SCAN+rVV10", "program": "dft", "known_error": "On compounds of Pa to Cm in our tests, with or without rVV10, it missed over 50 measured formation enthalpies by 0.07 to 0.08 eV per atom and 147 volumes by 2.2% on average."}, "notes": ["A learned potential took the relaxation's first steps, and DFT finished it. No distortion of lower symmetry was looked for, except any that an order of spins or orbitals brings, so the crystal may be unstable against one.", "The values with spin–orbit coupling rest on a further run, with no atom moved and the spins started along c. All the others leave it out. With Pa to Cm we haven't tested the coupling's effect on the formation energy against measurement, and it can differ much between functionals and between programs.", "The hull is built from a list of measured and predicted phases of these elements, in the same method. Most of those were relaxed by a learned potential and then loosely by DFT, which in a few left the potential's cell as it was.", "In our tests the cohesive energies of Th to Cm missed by up to 1 eV per atom.", "The density takes Pu's mass number as 244.", "A label such as Cl1 counts that element's sites, in the structure's order.", "Our list of phases has no other structure of this formula, so none was compared.", "A partly filled 5f shell has several states in r²SCAN, and a calculation can end in one that is up to 0.1 eV per atom above the lowest, with another gap and another ranking of the magnetic orders.", "The moments on plutonium are the spins alone, without the orbital moment, which opposes the spin and is usually as large or larger. The real moments on plutonium, and their order, may be quite different, or they may vanish. With five 5f electrons plutonium's real moment is about 1 μB at most, and with six it is zero, so a larger spin here doesn't mean a larger real moment.", "Plutonium has no stable isotope, so this crystal is radioactive.", "With spin–orbit coupling a gap in r²SCAN+rVV10 is usually too narrow, so it needn't be nearer the real one than the gap without.", "r²SCAN+rVV10 can choose the wrong magnetic order, or give one to a crystal that really has none."], "caution": "Some of these results are doubtful; see the notes after them.", "values": {"formation_energy_eV_per_atom": -1.75, "energy_above_hull_meV_per_atom": 58, "cohesive_energy_eV_per_atom": 3.61, "band_gap_eV": 1.1, "gap_is_direct": true, "least_direct_gap_eV": 1.1, "density_g_per_cm3": 3.82, "volume_Å3_per_atom": 28.52, "magnetic_order": "ferromagnetic", "kind_of_order_is_decided_in_this_method": false, "net_moment_μB_per_formula_unit": 5.0, "formation_energy_with_spin_orbit_eV_per_atom": -1.734, "band_gap_with_spin_orbit_eV": 0.93, "dimensions_of_bonding": 3, "is_polar": false, "nearest_neighbours_Å": {"Sn–Cl": 2.57, "Pu–Cl": 2.71, "Na–Cl": 2.76}, "neighbours": {"Na": "6 Cl (2 at 2.76, 2 at 2.85 and 2 at 2.86 Å) [NaCl₆ octahedron, angles 74 to 106°]", "Pu": "6 Cl (2 at 2.71, 2 at 2.74 and 2 at 2.75 Å) [PuCl₆ octahedron, angles 77 to 103°]", "Sn": "6 Cl at 2.57 to 3.17 Å [SnCl₆ octahedron, uneven bonds, angles 78 to 116°]", "Cl1 and Cl2": "1 Pu at 2.74 to 2.75 Å, 1 Sn at 2.81 to 2.87 Å and 1 Na at 2.85 to 2.86 Å", "Cl3": "1 Pu at 2.71 Å and 2 Sn at 2.74 and 3.17 Å", "Cl4": "2 Sn at 2.57 and 2.92 Å and 1 Na at 2.76 Å"}, "lowest_mixture_of_other_formulas": [{"formula": "NaSn2Cl5", "space_group": "Pnnm", "share_of_atoms": 0.667, "formation_energy_eV_per_atom": -1.456, "structure_is_from": "the Materials Project"}, {"formula": "PuCl3", "space_group": "P6_3/m", "share_of_atoms": 0.333, "formation_energy_eV_per_atom": -2.514, "structure_is_from": "the Materials Project"}], "energy_above_that_mixture_meV_per_atom": 58}, "structure": {"cell": {"a": 5.935, "b": 6.584, "c": 8.761, "alpha": 90.19, "beta": 88.84, "gamma": 90.11}, "sites": [["Na", "1a", 0, 0, 0], ["Pu", "1b", 0, 0, 0.5], ["Sn", "2i", 0.4653, 0.4966, 0.7628], ["Cl", "2i", 0.2087, 0.8117, 0.2546], ["Cl", "2i", 0.265, 0.8906, 0.7383], ["Cl", "2i", 0.2499, 0.3404, 0.4553], ["Cl", "2i", 0.2682, 0.3371, 0.0454]], "relaxed_in": "r²SCAN+rVV10", "before_relaxation": {"source": "a calculated one from the Alexandria database", "space_group": "P-1", "cell": {"a": 6.5, "b": 6.735, "c": 8.621, "alpha": 89.86, "beta": 89.96, "gamma": 88.86}, "sites": [["Na", "1a", 0, 0, 0], ["Pu", "1b", 0, 0, 0.5], ["Sn", "2i", 0.499, 0.5024, 0.7593], ["Cl", "2i", 0.2034, 0.8197, 0.2582], ["Cl", "2i", 0.2284, 0.8462, 0.7411], ["Cl", "2i", 0.2579, 0.313, 0.4743], ["Cl", "2i", 0.2862, 0.3309, 0.0186]]}}, "notes_on_the_results": {"notes": ["The lowest orders that were compared lie within 1 meV per magnetic atom of each other, so in this method the crystal would order only below about 10 K, if at all, unless other pairs of spins couple more strongly.", "Through its 6 Cl, Na shares edges with 2 Pu, and corners with 8 Sn. Through its 6 Cl, Pu shares edges with 2 Na, and corners with 8 Sn. Through its 6 Cl, Sn shares edges with 2 Sn, and corners with 4 Na and 4 Pu.", "The formation energy is relative to bcc Na, distorted δ-Pu (not its usual form, antiferromagnetic in r²SCAN+rVV10, unlike the real metal), grey Sn and Cl₂ molecules.", "The magnetic order is undecided, since the lowest states are too close to rank with confidence.", "The band gap is direct, at the zone-boundary point k = (0, 0, 0.5). Both edges of the gap belong to the majority spin. The conduction bands are as low at the zone-boundary point k = (0.5, −0.5, 0.5), to within 0.01 eV. r²SCAN puts the filled 5f levels of plutonium too high and the empty ones too low, so the real gap may be much wider than r²SCAN's, as it was by 1.5 to 2 eV in our tests of three dioxides. Here k is in the reciprocal axes of the conventional cell.", "A run with spin–orbit coupling can settle in several states, so it was started both afresh and from the saved density of a run without the coupling. The start from the density gives the values with the coupling, since it ended 41 meV per Pu atom below the fresh start, which had a gap of 0.81 eV. These starts can't rule out a still lower state. Each run that read the density was on the DFT code, and its time includes a repeat of the run that saved it."]}, "run_times": {"relaxation_and_ground_state": ["The learned potential PET-OMat, first guess at the structure, which DFT may not use (12 atoms): 9 s on 4 vCPUs (Intel Xeon).", "r²SCAN+rVV10 single point, 19 runs (spin-polarised): from 12 s (12 atoms, 24 k-points, light settings) to 2.5 min (24 atoms, 32 k-points, light settings) on 16 vCPUs, summing to 16 min.", "r²SCAN+rVV10 relaxation, 5 runs (spin-polarised): from 46 s (12 atoms, 32 k-points, 2 steps) to 11 min (12 atoms, 36 k-points, 20 steps) on 16 vCPUs, summing to 23 min.", "r²SCAN+rVV10 single point with band energies, 3 runs (12 atoms, spin-polarised): from 43 s (24 k-points, bands at 14 k-points) to 2.2 min (120 k-points, bands at 113 k-points) on 16 vCPUs (Intel Xeon), summing to 4.8 min.", "r²SCAN+rVV10+SOC single point with band energies, 2 runs (12 atoms, 24 k-points): 11 min (bands at 14 k-points) and 19 min (with a search for the band edges over many further k-points) on 16 vCPUs (Intel Xeon).", "r²SCAN+rVV10+SOC single point with band energies, 2 runs (12 atoms, 24 k-points): 10 min (bands at 14 k-points) and 49 min (with a search for the band edges over many further k-points) on 4 vCPUs (Intel Xeon).", "Together these used 23 vCPU-hours."]}}